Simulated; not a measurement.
{"formula": "TlSbH2Cl8", "space_group": "P-1", "property": "lattice thermal conductivity", "of": {"temperature_K": 300}, "method": {"name": "the phonons' Boltzmann equation with three-phonon, four-phonon and isotope scattering, and wave-like tunnelling between branches, on forces from r²SCAN+rVV10", "program": "The DFT code, phono3py 4.13 and FourPhonon 1.3, with our own scripts for the force constants", "known_error": "In our tests near 300 K, some in PBEsol, crystals that were too anharmonic for this method or had imaginary modes came out at 0.3 to 4 times the measured value."}, "notes": ["The crystal is taken as perfectly ordered, and any mixing of its elements on one kind of site, as in a solid solution, would usually lower the conductivity, and greatly if their masses differ widely.", "Wavevectors q are in the reciprocal axes of the conventional cell.", "The vibrations are calculated without spin–orbit coupling, which can shift them with such heavy atoms.", "The remaining notes are on the crystal's structure and ground state.", "Without spin–orbit coupling, the gap in r²SCAN+rVV10 of a halide of Tl or Pb is typically about 10% too narrow."], "caution": "Some of these results are doubtful; see the notes after them.", "structure": {"cell": {"a": 6.207, "b": 6.126, "c": 8.797, "alpha": 80.16, "beta": 75.56, "gamma": 77.74}, "sites": [["Tl", "1a", 0, 0, 0], ["Sb", "1b", 0, 0, 0.5], ["H", "2i", 0.2849, 0.543, 0.7348], ["Cl", "2i", 0.2442, 0.0939, 0.6406], ["Cl", "2i", 0.2385, 0.643, 0.4747], ["Cl", "2i", 0.2206, 0.1541, 0.2552], ["Cl", "2i", 0.3009, 0.4908, 0.8818]], "relaxed_in": "r²SCAN+rVV10", "starting_structure": "a calculated one from the Alexandria database"}, "values": {"conductivity_W_per_m_K": null}, "ground_state": {"method": "r²SCAN+rVV10", "program": "dft", "energy_above_hull_meV_per_atom": 33, "magnetic_order": "none"}, "notes_on_the_results": {"notes": ["The conductivity isn't settled, since at 300 K the calculated widths of its phonons are on average 48.4% of their frequencies, counting none as over 100%, and we trust this perturbation theory only up to 8%. Without four-phonon scattering, whose calculated rates are unsure once they are so high, the mean width would be 22.1%. The fitted force constants give no imaginary phonon.", "Much of the heat would pass by tunnelling between modes, which this method overestimates in a crystal of weakly bound layers, chains or molecules. The solution itself came to 0.67 W/(m K), as a mean over directions. That and the figures below may be far off, and count as no values. In our tests, crystals that were too anharmonic mostly came out at 0.4 to 0.9 times their measured conductivities, but CuI at 4 times. The force constants were fitted to the forces in 142 randomly displaced supercells, with Born charges found by perturbation theory with r²SCAN.", "By direction, the solution came to 0.30 W/(m K) along a, 0.25 along b and 1.49 along c, and its principal values are 0.19, 0.26 and 1.56. The lowest lies 20° from a. The lowest isn't settled, since much of it is tunnelling between modes, which this method overestimates across weakly bound layers or chains. The middle principal value, 0.26, may be too high, since 85% of it is tunnelling between modes, which this method overestimates across weakly bound chains or molecules.", "The heat capacity is 1.38 MJ/(m³ K). In displacements as large as classical thermal motion's, the cubic forces are 24% of the harmonic ones. The strongest bonds set that figure, which says little of a loosely held atom. Over all the modes, most of which carry little heat, the phonons' widths are on average 48.4% of their frequencies, and would be 22.1% without four-phonon scattering. Four-phonon collisions make 39% of the scattering of those that carry the heat.", "Half of the heat is carried by phonons below 35 cm⁻¹, and nine tenths below 138, in a spectrum that reaches 2683 and whose widest gap runs from 451 to 2666. Half is carried by free paths of over 0.54 nm, in modes that hold 3.1% of the heat capacity. Half is carried by phonons that are faster than 1.0 km/s, and half by those that live longer than 0.54 ps. These medians follow whichever modes still carry the heat, so more scattering can raise them.", "By frequency, in steps of 20 cm⁻¹ from zero, the shares of the heat are 26, 38, 18, 3, 1, 1, 3, 0 and 7%, with 3% above 180. By branch, counted from the lowest at each wavevector, the first 6 carry 7, 14, 15, 21, 16 and 4%, and the other 30 together 23%.", "These are the 8 modes with the largest shares of the heat on this mesh of 693 wavevectors, each with its number of equivalent wavevectors, its frequency, speed and lifetime, and their joint share: branch 4 at q = (0, 1/11, 1/7), ×2, 18 cm⁻¹, 2.7 km/s, 2.4 ps, 2.8%; branch 2 at q = (1/9, 0, 0), ×2, 7 cm⁻¹, 1.2 km/s, 7.9 ps, 2.0%; branch 4 at q = (0, 0, 1/7), ×2, 18 cm⁻¹, 3.1 km/s, 0.74 ps, 1.2%; branch 2 at q = (1/9, 1/11, 0), ×2, 10 cm⁻¹, 1.3 km/s, 4.0 ps, 1.2%; branch 2 at q = (1/9, −1/11, 0), ×2, 12 cm⁻¹, 1.3 km/s, 4.7 ps, 1.1%; branch 4 at q = (1/9, 0, −1/7), ×2, 21 cm⁻¹, 2.5 km/s, 1.3 ps, 1.1%; branch 5 at q = (0, 0, 2/7), ×2, 35 cm⁻¹, 2.7 km/s, 1.2 ps, 1.1%; branch 1 at q = (0, 0, 1/7), ×2, 4 cm⁻¹, 0.92 km/s, 7.4 ps, 1.1%. The modes nearest Γ also stand for the longer waves that the mesh misses, so their shares, and those of the lowest frequencies, depend on the mesh. The four-phonon rates are sampled at random, so the lifetime and share of a mode that is scattered mostly that way can be far off.", "It would be 7% higher without four-phonon scattering, the same with one isotope of each element, and the same by relaxation times, which treat every collision as resisting the flow. Tunnelling between modes gives 94% of it, or 0.63 W/(m K), which is left out of the shares of the heat above. In grains of 100 nm, whose walls scatter every phonon, it is 0.67 W/(m K), or 100% as much. That includes 0.63 W/(m K) of tunnelling, which was calculated again with the walls' scattering added to the modes' widths. Of the heat in those grains, tunnelling aside, half is carried below 35 cm⁻¹ and nine tenths below 140, and the lowest three branches carry 36%. Tunnelling isn't calculated again for the mean values without four-phonon scattering and with one isotope of each element, but is held at 0.63 W/(m K).", "By the fitted force constants, the lowest optical mode at Γ is 11 cm⁻¹, with 63% of its kinetic energy on Tl, 24% on Cl and 13% on Sb; and the lowest mode of the waves that double the cell, at q = (1/2, 0, 0), is 5 cm⁻¹, with 89% of its kinetic energy on Tl. Under 40 cm⁻¹ the fit can be off by tens of cm⁻¹, and can hide a weak instability. A mode can be low because its atoms are heavy, so these shares needn't show which atom is held most loosely.", "At 300 K its phonons are strongly damped. Heat then also shifts their frequencies, which is left out, and can change the value by a third or more. The widths and the four-phonon share may be too high, and the conductivity too low, since the crystal has stiff bonds, with phonons up to 2683 cm⁻¹, and where such bonds swing, as in a molecular ion, this method can overstate four-phonon scattering. Hydrogen's zero-point motion is large, and its effect on the force constants is left out. In our test, r²SCAN gave LiH 1.5 times its measured conductivity, and NaH 3 times a pressed pellet's.", "In its harmonic spectrum, by frozen waves, a mode at Γ or on the zone's boundary is too soft, beside the calculation's noise, to be sure of its frequency or that it's real.", "The remaining notes are on the crystal's structure and ground state.", "The crystal's relaxation moved far from the starting structure."]}, "run_times": {"this_property": ["Drawing of randomly displaced supercells: 2 s on 4 vCPUs (AMD EPYC).", "r²SCAN+rVV10 single point, 96 runs: from 6 s (36 atoms, 2×2×2 k-mesh) to 16 s (60 atoms, 4 k-points) on 16 vCPUs, summing to 15 min.", "r²SCAN+rVV10 single point, 50 runs: from 12 s to 28 s (both of those: 36 atoms, 4 k-points) on 4 vCPUs (Intel Xeon), summing to 15 min.", "r²SCAN DFPT permittivity and Born charges with their ground state (12 atoms, 60 k-points, further k-points of its own for the field's response): 10 s on 16 vCPUs (Intel Xeon).", "phono3py and FourPhonon, phonon Boltzmann transport with three-phonon scattering and randomly sampled four-phonon processes, after a fit of force constants to given forces (12 atoms, 693 three-phonon q-points): 7.3 min on 16 vCPUs (AMD EPYC).", "Together these used 7.0 vCPU-hours."]}}